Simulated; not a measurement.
{"formula": "MgPdZn3", "space_group": "P2_1/m", "property": "orbital make-up of the electronic states", "method": {"name": "r²SCAN, with Löwdin's projections of the states", "program": "our DFT code", "known_error": "In our tests on 61 crystals, our DFT code and VASP agreed within 0.05 eV on a centre and 1 point on a share nine times in ten, but another choice of orbitals often changes a share by 10 to 60% of itself, and typically moves a centre by 0.1 eV, or by 0.3 for an early metal's d and 0.7 for a metal's p."}, "notes": ["Our DFT code projects the states on free atoms' orbitals, made orthogonal by Löwdin's method, and our own script averages over energy, so counts and shares are approximate.", "A shell's centre is the mean energy of the middle 80% of its filled states, over all its element's atoms, and its marks are the means around their 10% and 90% points. Its count includes its share of the bonds, so a formally empty shell has one too.", "In our tests against measurement (in arXiv:1505.05245 and arXiv:2007.11150), r²SCAN put the d states of Zn and Cd 1.6 to 3.2 eV too high.", "Energies are from the Fermi level, and states are counted down to −12 eV, or −17 for Zn 3d. A shell may have gaps between its marks, so its centre is a mean and needn't be a level. Weight in a distant band can pull a mark far out, and the centre too.", "Densities of states are of both spins, and are converged to about 5%, except beside narrow peaks and in dips. Those at the Fermi level are averaged over about 0.1 eV, so beside a steep edge they take in its tail."], "caution": "Some of these results are doubtful; see the notes after them.", "values": {"filled_shells": {"Pd 4d": {"electrons_per_atom": 9.6, "centre_eV": -3.37, "lower_mark_eV": -5.0, "upper_mark_eV": -2.2}, "Zn 3d": {"electrons_per_atom": 10.0, "centre_eV": -7.69, "lower_mark_eV": -8.2, "upper_mark_eV": -7.2}}, "states_at_the_fermi_level_per_eV_per_atom": 0.23, "mean_states_per_eV_per_atom_in_ranges_from_the_fermi_level": {"−1.5 to 0 eV": 0.3, "−0.3 to 0 eV": 0.25, "0 to 0.3 eV": 0.21, "0 to 1.5 eV": 0.27}, "shares_at_the_fermi_level_percent": {"Pd 4d": 10, "Zn 3d": 1, "the rest": 89}, "states_at_the_fermi_level_per_eV_per_atom_of_its_element": {"Pd 4d": 0.11, "Zn 3d": 0.005}}, "structure": {"cell": {"a": 4.903, "b": 5.134, "c": 6.248, "beta": 90.52}, "sites": [["Mg", "2e", 0.1362, 0.25, 0.287], ["Pd", "2e", 0.8856, 0.25, 0.8752], ["Zn", "2e", 0.6253, 0.25, 0.5282], ["Zn", "4f", 0.3538, 0.0088, 0.8241]], "relaxed_in": "r²SCAN", "starting_structure": "a calculated one from the Alexandria database"}, "ground_state": {"method": "r²SCAN", "program": "our DFT code", "energy_above_hull_meV_per_atom": 86, "magnetic_order": "none"}, "notes_on_the_results": {"notes": ["Within 1.5 eV of the Fermi level the density of states, per eV and atom and averaged over about 0.1 eV, is highest (0.37) at −1.40 eV. Within 1.5 eV of the Fermi level it is lowest (0.21) at +0.20 eV.", "The rest of the states lies in shells that aren't named, such as most elements' outer s, or in no orbital, as between the atoms. At the Fermi level it is so large that the named shells are a poor description. Most metals' empty p shells aren't projected on, so their neighbours' counts and shares take in part of that weight."]}, "run_times": {"this_property": ["Our DFT code, r²SCAN single point with density of states (10 atoms, 294 k-points, 2,002-point k-mesh for the density of states): 27 s on 16 vCPUs (AMD EPYC)."]}}